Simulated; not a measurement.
{"step": "CH3NH2* → CH3NH* + H*", "face": "Ru(10-15)", "about": "Part of a network of reactions for the thermal atomic layer deposition of Ru on itself. The slab was cut from the crystal at rev-vdW-DF2's lattice (a = 2.711, c = 4.276 Å), and is 7.2 Å thick, with its lowest 50% of atoms held. It has narrow (0001) terraces, between steps of both close-packed sorts. In rev-vdW-DF2's tests of this slab with Cl, CO and an adatom, a finer k-mesh than the energies' moved an energy of adsorption by up to 0.01 eV (0.6%), a wider cell (where the site was the same) by 0.01 eV (0.6%), and more held layers by 0.13 eV (7.0%), where the percentages are of those energies' mean size.", "method": "Plane-wave PAW DFT in our DFT code. rev-vdW-DF2 made the structures and vibrations, from starts that learned potentials proposed, and r²SCAN+rVV10, optB88-vdW and RPBE are single points on those structures. optB88-vdW is close kin to rev-vdW-DF2, so their agreement shows little, and RPBE has no dispersion, so it binds large fragments too weakly. A star marks what is adsorbed. Each fragment is alone in its cell on a clean face, where a film that grows is crowded and rough. Energies are electronic, with no zero-point energy unless they say so. The slab is Ru80, with its lowest 40 atoms held, in a cell of 1.35 nm² by 25 Å, with a dipole correction. Its k-mesh is 2×2 shifted for structures and 3×3 for energies, which are extrapolated from a Gaussian smearing of 0.2 eV. Each energy had a search for lower electronic states. rev-vdW-DF2's also tested for a magnet, and the other methods have spin only where it found one. Wavenumbers are with the slab held still, so by the reduced mass the stretch of a bond to one of its atoms is too low, by up to about half where that atom is much the lighter. Reactants and products are each at their lowest found, and apart, from runs that aren't among those timed here. Free molecules and solids were relaxed in rev-vdW-DF2 too, in cells and meshes of their own, and each method has one cutoff for them and the slab. Atoms count as bonded within 1.22 times the sum of their covalent radii plus 0.1 Å, and hollows of different stacking aren't told apart.", "search": "The learned potential PET-MAD began 18 scans and 40 guesses with the bonds half made, and refined the lowest, which it also tried at 24 other places. Another learned potential climbed from 32 copies of the lowest tops. DFT tried 3 of the lowest paths, and a lower one may exist. Moves between sites and conformers are taken to be faster than the step. One calculator jumped between all these structures, which is the likely cause of any warning on its trajectory's energy.", "known_errors": ["Against 15 barriers of small molecules on Ru, Rh, Ir and NiAl, derived from measurements (three are those of functionals that match molecular beams, one of them RPBE), the mean absolute error was 0.41 eV (46% of the mean size) in rev-vdW-DF2, 0.50 (55%) in r²SCAN+rVV10, 0.35 (39%) in optB88-vdW and 0.16 (18%) in RPBE. On average rev-vdW-DF2 put the 7 from the gas 0.56 eV (77%) too low, the 5 splittings on the surface 0.29 eV (31%) too low and the 3 recombinations 0.28 eV (22%) too high. In rev-vdW-DF2, 29 differences between them of over 0.2 eV (0.87 on average) were 58% off, and 86% had the right sign. So rev-vdW-DF2 missed our pass mark (0.2 eV and 25%, with differences under 50% off and 85% right in sign). RPBE met it. Trends between faces are barely tested. No measured case had a halogen, a precursor or a large ligand, or was on Mo or a silicide.", "A random 162 steps were searched again on PET-MAD alone, about three times as hard and from another seed. In rev-vdW-DF2 its top was over 0.1 eV lower (about 14% of a typical barrier) in 24, and that much higher in 11. Only 10 of the lower ones were converged saddles that lead to the products, and those were at most 0.5 eV lower.", "As a test of the program alone, VASP made r²SCAN+rVV10 single points on the same structures for 1099 steps of smaller fragments without spin. Its barriers differed from our DFT code's by a mean 0.004 eV (0.6% of their mean size), and by at most 0.03."], "outcome": "The top is a saddle that was converged on DFT's forces, with a negative curvature along its mode. DFT relaxations from its two sides gave the structures before and after it. Those could stop at 0.05 eV/Å, so either may be a shelf and no true minimum.", "top_above_the_reactants_eV": {"rev-vdW-DF2": 0.85, "r²SCAN+rVV10": 0.89, "optB88-vdW": 0.89, "RPBE": 0.9, "range": "0.05 eV, 6% of their mean size (0.04 eV without RPBE)"}, "top_above_the_free_molecule_eV": {"rev-vdW-DF2": -0.71, "r²SCAN+rVV10": -0.83, "optB88-vdW": -0.67, "RPBE": 0.04, "range": "0.87 eV, 155% of their mean size (0.16 eV without RPBE)", "signs": "differ, but only by RPBE's"}, "reaction_energy_eV": {"rev-vdW-DF2": -0.55, "r²SCAN+rVV10": -0.58, "optB88-vdW": -0.53, "RPBE": -0.49, "range": "0.09 eV, 17% of their mean size (0.05 eV without RPBE)", "signs": "agree"}, "rates": {"about": "By transition-state theory, at kT/h over the highest in free energy of the top and the two sides, with no tunnelling, diffusion or count of equivalent paths. Where two fragments meet, a constant is per site, and is to be multiplied by both coverages. The adsorbate's atoms vibrate harmonically on a rigid slab, with imaginary modes and those under 50 cm⁻¹ raised to that, which understates the entropy of what is loosely bound.", "°C": [200, 300, 400], "forward": {"rev-vdW-DF2_zero_point_change_to_the_top_eV": -0.18, "rev-vdW-DF2_prefactor_over_the_top_at_300_°C_per_s": "2.9e+12", "log10_rate_constant_per_s": {"rev-vdW-DF2": [5.3, 6.6, 7.5], "r²SCAN+rVV10": [4.8, 6.2, 7.2], "optB88-vdW": [4.8, 6.2, 7.2], "RPBE": [4.6, 6.1, 7.1], "range": [0.7, 0.5, 0.4], "range_without_RPBE": [0.5, 0.4, 0.3]}}, "backward": {"rev-vdW-DF2_zero_point_change_to_the_top_eV": -0.01, "rev-vdW-DF2_prefactor_over_the_top_at_300_°C_per_s": "1.4e+13", "log10_rate_constant_per_s": {"rev-vdW-DF2": [-1.6, 1.0, 2.9], "r²SCAN+rVV10": [-2.5, 0.3, 2.2], "optB88-vdW": [-1.9, 0.8, 2.6], "RPBE": [-1.6, 1.0, 2.8], "range": [0.9, 0.7, 0.7], "range_without_RPBE": [0.9, 0.7, 0.7]}}, "from_the_gas": {"about": "Of an ideal gas that is trapped at every collision, and then either leaves or takes this step, on 15 sites a nm².", "collisions_per_site_and_s_at_10_Pa": [14000.0, 13000.0, 12000.0], "log10_chance_per_collision": {"rev-vdW-DF2": [0.0, 0.0, 0.0], "r²SCAN+rVV10": [0.0, 0.0, 0.0], "optB88-vdW": [0.0, 0.0, 0.0], "RPBE": [-3.2, -3.2, -3.2], "range": [3.2, 3.2, 3.2], "range_without_RPBE": [0.0, 0.0, 0.0]}}}, "in_rev-vdW-DF2": {"apart": {"CH3NH2*": "N to 1 Ru", "CH3NH*": "N to 2 Ru", "H*": "H to 2 Ru"}, "along_the_path": {"before": {"eV_against_the_top_on_the_structures_mesh": -0.84, "parting_N5–H7_Å": 1.03, "bonded": "N to 1 Ru"}, "top": {"eV_against_the_top_on_the_structures_mesh": 0.0, "parting_N5–H7_Å": 1.43, "bonded": "N to 2 Ru; H to 1 Ru"}, "after": {"eV_against_the_top_on_the_structures_mesh": -1.36, "parting_N5–H7_Å": 2.81, "bonded": "N to 2 Ru; H to 2 Ru"}}, "at_the_top": {"bonds_to_the_slab_Å": {"N5–Ru(s)": [2.13, 2.29], "H7–Ru(s)": [1.7]}, "own_bonds_Å": {"C1–H2": 1.1, "C1–H3": 1.1, "C1–H4": 1.1, "C1–N5": 1.48, "N5–H6": 1.03}, "bader_charge_e": -0.11, "bader_charges_e": {"C1": 0.31, "H2": 0.03, "H3": 0.04, "H4": 0.02, "N5": -0.95, "H6": 0.38, "H7": 0.07}, "work_function_eV": {"clean": 4.87, "with_it": 4.35}, "d_band_centre_of_the_bonded_atoms_when_clean_eV": -1.32, "largest_move_of_a_slab_atom_Å": 0.06, "wavenumbers_cm-1": "1159i 41 112 163 211 233 426 550 971 980 1078 1092 1291 1394 1434 1442 1706 2932 3003 3043 3327", "structure_Å": "C1 0.00 0.00 2.80; H2 0.01 -1.01 3.25; H3 1.03 0.29 2.56; H4 -0.42 0.71 3.53; N5 -0.80 -0.02 1.56; H6 -1.77 -0.32 1.75; H7 -1.24 1.33 1.39; Ru(s) -0.45 1.50 -0.11; Ru(s) -0.14 -1.17 -0.12"}}, "notes": ["No barrier was sought between the gas and its adsorbed state."], "run_times": ["a search for a fragment's poses with the learned potential PET-MAD (87 atoms): 278 s on 16 vCPUs (Intel Xeon).", "a search for a step's saddles with the learned potential PET-MAD (87 atoms): 1,015 s on 16 vCPUs (Intel Xeon).", "rev-vdW-DF2 search for a saddle and its ends in our DFT code, with the learned potential PET-MAD choosing the steps (87 atoms): 1,451 s on 16 vCPUs (AMD EPYC).", "rev-vdW-DF2 relaxation of a slab in our DFT code (80 atoms): 45 s on 16 vCPUs (AMD EPYC).", "rev-vdW-DF2 single point on a slab in our DFT code, with a search for lower electronic states, 3 runs (80 to 87 atoms): 31 to 2,273 s each on 16 vCPUs (AMD EPYC, Intel Xeon).", "r²SCAN+rVV10 single point on a slab in our DFT code, with a search for lower electronic states, 2 runs (80 to 87 atoms): 170 to 215 s each on 16 vCPUs (AMD EPYC).", "optB88-vdW single point on a slab in our DFT code, with a search for lower electronic states, 2 runs (80 to 87 atoms): 45 to 113 s each on 16 vCPUs (AMD EPYC, Intel Xeon).", "RPBE single point on a slab in our DFT code, with a search for lower electronic states, 2 runs (80 to 87 atoms): 39 to 107 s each on 16 vCPUs (AMD EPYC, Intel Xeon).", "searches for saddles and their ends with a learned potential, and not DFT (87 atoms): 21 s on one shared H100.", "rev-vdW-DF2 force constants of an adsorbate by finite differences in our DFT code, 2 runs (87 atoms): 744 to 772 s each on 16 vCPUs (Intel Xeon)."]}